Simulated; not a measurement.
{"formula": "Cu5MnF12", "space_group": "C2/m", "property": "dielectric response", "method": {"name": "PBEsol+U (U = 7 eV on Cu and 3.9 eV on Mn) perturbation theory, at 0 K, in its magnetic order and averaged over that order's domains", "program": "dft", "known_error": "In our tests of PBEsol on magnetic insulators, nearly all with a U, the electronic permittivity was typically 17% above the measured one (17 crystals, whose mean errors ran from 5 to 40%), and the static one typically 15% off, mostly too high, and at worst by about 43% (19, many measured at room temperature)."}, "notes": ["The indices and the reflectance, at normal incidence, hold well below the gap and above the vibrations, and the polarisability is by Clausius and Mossotti's relation. A single permittivity is a mean over directions, and the single index and the reflectance follow from the mean electronic permittivity. The principal indices are listed lowest first, and the birefringence is their spread.", "Tensors have x along a and y in the plane of a and b, and a Born tensor is that of the atom at its site's listed position, with a row for each direction of the field. An element's sites are numbered in the structure's order.", "The listed frequencies are harmonic, at Γ and transverse, with each degenerate set given once. Stability away from Γ wasn't calculated.", "The remaining notes are on the crystal's structure and ground state.", "r²SCAN+U can choose the wrong magnetic order, or give one to a crystal that really has none."], "caution": "Some of these results are doubtful; see the notes after them.", "values": {"static_permittivity": 7.05, "electronic_permittivity": 3.02, "ionic_permittivity": 4.03, "refractive_index": 1.74, "principal_refractive_indices": [1.664, 1.754, 1.797], "birefringence": 0.133, "reflectance_below_the_gap": 0.073, "electronic_polarisability_Å3_per_formula_unit": 20.2, "static_permittivity_tensor": [[6.81, 0, -0.42], [0, 7.8, 0], [-0.42, 0, 6.55]], "electronic_permittivity_tensor": [[3.03, 0, 0.23], [0, 3.08, 0], [0.23, 0, 2.97]], "born_charges_e": [{"site": "Cu1", "mean": 2.24, "tensor": [[2.02, 0, 0.39], [0, 2.47, 0], [0.17, 0, 2.22]]}, {"site": "Cu2", "mean": 2.13, "tensor": [[1.85, 0, 0.32], [0, 2.42, 0], [0.14, 0, 2.11]]}, {"site": "Cu3", "mean": 2.31, "tensor": [[2.56, 0, 0.05], [0, 2.1, 0], [0.15, 0, 2.26]]}, {"site": "Mn", "mean": 2.36, "tensor": [[2.42, 0, 0.06], [0, 2.25, 0], [0.03, 0, 2.41]]}, {"site": "F1", "mean": -1.16, "tensor": [[-0.58, 0, 0.02], [0, -1.72, 0], [0.06, 0, -1.17]]}, {"site": "F2", "mean": -1.07, "tensor": [[-1.41, 0, -0.16], [0, -0.64, 0], [-0.09, 0, -1.18]]}, {"site": "F3", "mean": -1.11, "tensor": [[-1.68, 0, -0.25], [0, -0.56, 0], [-0.22, 0, -1.09]]}, {"site": "F4", "mean": -1.15, "tensor": [[-1.76, 0, -0.3], [0, -0.56, 0], [-0.23, 0, -1.13]]}, {"site": "F5", "mean": -1.12, "tensor": [[-0.6, -0.04, 0.05], [0.03, -1.7, -0.08], [0.05, -0.08, -1.06]]}], "infrared_active_frequencies_cm-1": [61, 87, 107, 129, 133, 158, 171, 185, 188, 193, 211, 212, 213, 225, 251, 266, 304, 312, 334, 351, 370, 401, 406, 434, 472, 494, 510], "permittivity_that_each_adds": [0.0, 0.02, 0.3, 0.09, 0.3, 0.01, 0.01, 0.15, 0.68, 0.5, 0.02, 0.28, 0.0, 0.01, 0.01, 0.0, 0.06, 0.54, 0.01, 0.12, 0.01, 0.0, 0.0, 0.48, 0.43, 0.0, 0.0], "other_optical_frequencies_cm-1": [7, 60, 89, 111, 127, 151, 169, 174, 185, 205, 217, 218, 243, 251, 291, 304, 333, 367, 372, 410, 423, 492, 498, 530], "highest_polar_longitudinal_frequency_cm-1": 569}, "structure": {"cell": {"a": 6.555, "b": 6.452, "c": 9.903, "beta": 95.07}, "sites": [["Cu", "2a", 0, 0, 0], ["Cu", "4i", 0.0104, 0, 0.67], ["Cu", "4i", 0.4965, 0, 0.1636], ["Mn", "2d", 0, 0.5, 0.5], ["F", "4g", 0, 0.2938, 0], ["F", "4i", 0.1926, 0, 0.4816], ["F", "4i", 0.2077, 0, 0.1516], ["F", "4i", 0.2135, 0, 0.8235], ["F", "8j", 0.0037, 0.2958, 0.6691]], "relaxed_in": "r²SCAN+U (U = 1.7 eV on Mn)", "starting_structure": "a guess, made by putting other elements into another crystal's structure, and relaxing or resizing it with learned potentials"}, "ground_state": {"method": "r²SCAN+U", "program": "dft", "energy_above_hull_meV_per_atom": 13, "magnetic_order": "antiferromagnetic"}, "notes_on_the_results": {"notes": ["In r²SCAN+U the gap is under 0.3 eV, so the crystal was relaxed again in PBEsol+U, with a U of 7 eV on Cu and 3.9 eV on Mn. These results are for that crystal, and the structure that is given is the one from which it began. The new cell is 0.5% larger, and its gap on the k-mesh is 0.92 eV.", "The least direct gap is only 1.24 eV in PBEsol+U, whose gaps are usually too narrow, so the electronic permittivity and the figures that grow with it may be too large. In our tests r²SCAN's ε∞ was 7% above measurement in GaAs, but 29% in Cu₂O, whose band edge has d states.", "Of the 4.03 that the ions add to the mean permittivity, 0.68 comes from the vibration at 188 cm⁻¹ (kinetic energy 55% F and 45% Cu), 0.54 from that at 312 cm⁻¹ (74% F and 20% Cu) and 0.50 from that at 193 cm⁻¹ (63% F and 34% Cu). The lowest vibration that adds 0.1 or more is at 107 cm⁻¹ (83% F and 16% Mn), and adds 0.30. The polar vibrations' mean frequency, weighted by what each adds and taken over inverse squares, is 195 cm⁻¹.", "The lowest optical vibration's kinetic energy is 77% F and 23% Cu, and the highest one's 100% F.", "The lowest frequency is too near zero to tell whether the crystal would distort, since for such a vibration a real one under 20 cm⁻¹ can't be told from an imaginary one.", "With so narrow a gap the electronic permittivity can be far off.", "The structure's symmetry forbids piezoelectricity.", "The remaining notes are on the crystal's structure and ground state.", "In its magnetic order, a distortion shifts atoms by up to 0.01 Å, which is averaged out in the structure that is given.", "The crystal has moments on Cu, which has no U, and in our tests on such compounds so narrow a gap in r²SCAN+U was typically a seventh of HSE06's."]}, "run_times": {"this_property": ["PBEsol+U single point, 2 runs (36 atoms, 24 k-points, spin-polarised): 62 s each on 4 vCPUs (Intel Xeon).", "PBEsol+U single point, 2 runs (36 atoms, spin-polarised): 33 s (120 k-points) and 61 s (100 k-points) on 16 vCPUs.", "PBEsol+U search for the lowest filling of the orbitals (36 atoms, 15 k-points, spin-polarised, light settings): 87 s on 16 vCPUs (Intel Xeon).", "PBEsol+U relaxation (36 atoms, 48 k-points, spin-polarised, 7 steps): 33 s on 16 vCPUs (AMD EPYC).", "PBEsol+U single point with band energies, 3 runs (36 atoms, 100 k-points, spin-polarised): from 48 s (bands at 22 k-points) to 2.6 min (bands at 86 k-points) on 16 vCPUs, summing to 4.5 min.", "PBEsol+U DFPT Γ-point phonons, permittivity and Born charges with their ground state (36 atoms, 64 k-points, further k-points of its own for the field's response, spin-polarised): 6.6 min on 16 vCPUs (AMD EPYC).", "Together these used 4.0 vCPU-hours."]}}